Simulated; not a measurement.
{"formula": "Cu2ZnGeS4", "space_group": "I-42m", "property": "point defect", "of": {"defect": "S vacancy"}, "method": {"name": "r²SCAN supercell at one k-point, searched from several starting structures in PBEsol, corrected for its size, and set against HSE06's band edges", "program": "VASP 6.6.1, with our DFT code for the band edges and the permittivity, and pydefect 0.10.1 for the correction", "known_error": "Seven anion vacancies' levels were 0.6 eV from measured ones on average; formation energies were 0.5 eV off for Schottky and Frenkel pairs, nearly all in halides, and a like calculation of neutral oxygen vacancies was 0.8 eV off."}, "notes": ["Charges from +2 to −4 were calculated, in a supercell of 48 atoms whose images lie 9.9 Å apart. There, at one mean-value k-point, away from Γ, VASP relaxed 19 defect structures with PBEsol, and then, with r²SCAN, the best at each charge that the defect held. A relaxation stops, often at its first step in the second functional, once it is predicted to gain under 4 meV more in the first or 8 meV in the second, and that gain is counted. One that runs out of steps may have up to 50 meV left. The size correction (after Kumagai and Oba) uses a static permittivity of 10.0 to 10.7 by axis.", "The remaining notes are on the crystal's structure and ground state.", "r²SCAN puts Cu's and Ag's filled d levels too high, so such a compound's gap is typically 0.6 to 1.1 eV too narrow, and can close."], "caution": "Some of these results are doubtful; see the notes after them.", "values": {"host_band_gap_eV": 1.64, "stable_charges": [0], "transition_levels": [], "formation_energy_with_fermi_level_at_valence_band_top_eV": {"0": 1.75, "-1": 3.78, "-2": 5.14, "-3": 7.24}, "formation_energy_with_fermi_level_in_mid_gap_eV": 1.75, "growth_for_these_energies": {"favours_the_defect": "most", "chemical_potentials_from_elements_at_0_K_eV": {"S": -0.66}, "in_equilibrium_with": ["elemental Ge", "solid ZnS from the Materials Project", "solid Cu₅Ge₂S₇ (structure by analogy)"]}, "opposite_growth": {"chemical_potentials_from_elements_at_0_K_eV": {"S": -0.55}, "in_equilibrium_with": ["solid GeS₂ from the Materials Project", "solid ZnS from the Materials Project", "solid Cu₅Ge₂S₇ (structure by analogy)"], "adds_to_formation_energy_eV": 0.11}}, "structure": {"cell": {"a": 5.28, "c": 10.626}, "sites": [["Cu", "4d", 0, 0.5, 0.25], ["Zn", "2a", 0, 0, 0], ["Ge", "2b", 0, 0, 0.5], ["S", "8i", 0.2422, 0.2422, 0.373]], "relaxed_in": "r²SCAN", "starting_structure": "a calculated one from the Materials Project"}, "ground_state": {"method": "r²SCAN", "program": "our DFT code", "energy_above_hull_meV_per_atom": 0, "magnetic_order": "none"}, "notes_on_the_results": {"notes": ["Aligned by the mean electrostatic potential, HSE06's valence-band top lies 0.67 eV below r²SCAN's, and its conduction-band bottom 0.16 eV above r²SCAN's, whose gap is 0.80 eV with the supercell's settings. Unless it is said below, a deep level stays put while those edges move, so its depth changes by that edge's shift.", "The defect is neutral at every Fermi level, with no level in the gap. No negative state was found to be stable in the gap (though the crossing (0/−2) lies only 0.06 eV inside the conduction band).", "At a charge of 0, its nearest Ge (at first 2.26 Å away) moves about 0.45 Å inwards, its 2 nearest Cu (at first 2.28 Å away) move about 0.5 Å outwards, and its nearest Zn (at first 2.35 Å away) moves about 0.5 Å outwards.", "At a charge of −2 it or the atoms near it can rearrange, but the best such structure that was found misses being stable by 0.12 eV where it comes nearest: its nearest Ge (at first 2.26 Å away) moves about 0.25 Å inwards, its 2 nearest Cu (at first 2.28 Å away) move about 0.5 Å inwards, and its nearest Zn (at first 2.35 Å away) moves about 0.85 Å inwards.", "With the Fermi level at the valence-band top, the formation energy is 9.65 eV at a charge of −4. By these runs that charge is never stable, and in a larger cell the defect may not keep it.", "At a charge of −1, where it isn't stable, the last carriers may be the band's own, which only so small a cell holds near the defect. The size correction reaches 2.0 eV, so the energy at a charge of −3 is less sure.", "Another form of this crystal is 5 meV per atom lower, so this one may be unstable to a distortion that this supercell can't hold."]}, "run_times": {"this_property": ["Our DFT code, r²SCAN single point (8 atoms, 75 k-points): 4 s on 4 vCPUs (AMD EPYC).", "Our DFT code, HSE06 single point with band energies (8 atoms, 5×5×5 k-mesh, bands at 1 k-point): 28 s on 16 vCPUs (AMD EPYC).", "Our DFT code, r²SCAN single point with band energies (8 atoms, 147 k-points, bands at 4 k-points): 6 s on 4 vCPUs (AMD EPYC).", "Our DFT code, r²SCAN DFPT Γ-point phonons, permittivity and Born charges with their ground state (8 atoms, 245 k-points, 2,400-point non-uniform k-mesh for the field's response in a reduced basis): 9.8 min on 16 vCPUs (AMD EPYC).", "pydefect, finite-size charge corrections, 20 runs: 2 to 3 s each on 4 vCPUs (AMD EPYC), summing to 58 s.", "Its runs, timed or not, include those on the perfect crystal, and any on an element, but not those behind its hull of competing phases."]}}